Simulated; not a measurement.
{"property": "adsorption energy", "adsorbate": "CCTBA", "adsorbate_name": "dicobalt hexacarbonyl tert-butylacetylene", "adsorbate_formula": "C12H10Co2O6", "surface": "bare Cu₂O(111)", "series": ["Adsorption of CCTBA on bare oxides, changing the oxide"], "definition": "The energy of the slab with one adsorbate, less those of the relaxed clean slab and the free adsorbate, so that a negative one means binding. It has no zero-point, thermal or spin–orbit term.", "method": "Plane-wave PAW DFT, with a dipole correction and Gaussian smearing of 0.01 eV, extrapolated to none. r²SCAN+rVV10 relaxed the slabs at a cutoff of 570 eV with the Γ point. rev-vdW-DF2, RPBE-D3, HSE06-D3 and ωB97M-V are self-consistent single points on those structures, at 510 eV (570 for ωB97M-V). D3 is the dftd3 library's, with zero damping for RPBE and Becke–Johnson damping for HSE06. The free adsorbate is in a box, at Γ, relaxed from a conformer that the learned potential OrbMol chose. The DFT code's cutoffs are the middle of a smooth edge, and its single points have its search for lower electronic states. The slab's runs have no spin, and that with the adsorbate was tested for a magnetic state.", "slab": "The slab was cut from the bulk crystal, with 4 trilayers, of which the lowest 2 are held. Its back is bare and relaxed. Its cell has 32 O and 64 Cu, and one adsorbate on one side, which is 0.81 per nm².", "search": "The learned potential PET-MAD with D3 and another learned potential proposed poses from 240 starts and 64 further moves. DFT took a few steps in 14 trials, and went on to relax 5. The search was for the whole molecule, and didn't look for its reactions, whose products may lie much lower. A further search with PET-MAD, from 80 more starts, let the molecule's ligands slip on its metal, and DFT's trials include its best whole poses. Starts were put in contact, so a barrier may lie between the gas and a structure here.", "known_errors": "Against 25 measured energies of small molecules on bare MgO, TiO₂ and ZnO, r²SCAN+rVV10 passed our check. It missed them by 0.12 eV on average (20% of their mean), always binding too strongly, and changes between like cases by 0.08 eV (23%). The other methods' errors in the energies were 9% in rev-vdW-DF2, 17% in RPBE-D3, 24% in HSE06-D3 and 19% in ωB97M-V. None of those adsorbates had Co, so this case counts as unchecked. In 76 adsorptions of molecules on silicon and, less often, its oxide and nitride, mostly weak ones, the mean differences from our values corrected to CCSD(T) were 8% (0.05 eV) for r²SCAN+rVV10, 10% for rev-vdW-DF2, 12% for ωB97M-V, 15% for RPBE-D3 and 17% for HSE06-D3. In 70 random cases, two searches that were at least as thorough as this one differed by over 0.05 eV in five (by up to 1.2 eV, or about 50%), and in a sixth only one of them found a minimum with the molecule whole. So a lower structure is missed in a few per cent or more. In 25 cases, 1.3 to 2 times the area moved the energy by 0.02 eV on average (1%), and 0.19 at most. In 27 cases on nine crystalline faces, a slab half as thick again moved it by 0.01 eV on average (1%) and 0.08 at most, but on rutile TiO₂(110) the thickness moved it by up to 0.3 eV (12%).", "notes": ["A ligand has slipped or loosened, so that 9 of the molecule's 10 Co–C bonds are still near a normal length.", "This is the stoichiometric face, whose singly bonded Cu have sunk sideways, 1.6 Å from their sites, and move easily. A face without them may be more stable, and wasn't tried.", "The energies here count from a higher, metastable form."], "doubts": ["Some of these results are doubtful; see the notes after them."], "adsorption_energy_eV": {"r²SCAN+rVV10": -1.88, "rev-vdW-DF2": -1.3, "RPBE-D3": -1.27, "HSE06-D3": -1.54, "ωB97M-V": -0.79}, "agreement": "The 5 functionals agree on the sign. They span 1.09 eV, or 58% of r²SCAN+rVV10's value.", "in_r²SCAN+rVV10": {"geometry": {"about": "A bond here is a distance within 0.4 Å of the sum of two covalent radii, or 0.3 Å with H.", "binding": "1 of its Co is bonded to 2 Cu of the surface; 2 of its O are each bonded to 1 Cu of the surface; 2 of its C are each bonded to 2 Cu of the surface; 1 of its C is bonded to 1 O of the surface. Within the adsorbate 1 Co–C bond opened. Within the slab 2 Cu–O bonds opened and 1 Cu–O bond formed.", "bonds_to_the_surface": {"adsorbate Co (which had bonds to 5 C and 1 Co) to surface Cu (which had bonds to 2 O)": {"ang": [2.45, 2.52], "bond_index_ICOBI": [0.2, 0.1]}, "adsorbate O (which had bonds to 1 C) to surface Cu (which had bonds to 1 O)": {"ang": [1.88, 2.01], "bond_index_ICOBI": [0.26, 0.14]}, "adsorbate C (which had bonds to 1 Co and 1 O) to surface Cu (which had bonds to 2 O)": {"ang": [1.99, 2.02, 2.07, 2.46], "bond_index_ICOBI": [0.37, 0.34, 0.3, 0.12]}, "adsorbate C (which had bonds to 1 C, 1 H and 2 Co) to surface O (which had bonds to 3 Cu)": {"ang": [1.36], "bond_index_ICOBI": [1.06]}}, "height_of_its_lowest_O_over_the_outermost_O_ang": 0.56, "its_most_changed_bonds_free_and_adsorbed_ang": {"Co–C": [[1.944, 2.884], [1.94, 2.105], [1.783, 1.747], [1.966, 1.998]], "Co–Co": [[2.445, 2.614]], "C–O": [[1.142, 1.228], [1.143, 1.189], [1.141, 1.144], [1.142, 1.144]]}, "largest_move_in_the_slab_but_for_H_ang": {"O": 3.78}, "shortest_distance_to_its_periodic_images_ang": 4.15}, "parts_of_the_energy_eV": {"straining_the_slab": 3.25, "straining_the_adsorbate": 3.98, "between_its_periodic_images_without_the_slab": -0.03, "joining_the_two_in_those_shapes": -9.08}, "rVV10's_term_within_the_whole_eV": -1.03, "bader_charges_e": {"net_on_the_adsorbate's_atoms": -0.2, "at_its_closest_bonds_before_and_after": {"adsorbate C (which had bonds to 1 C, 1 H and 2 Co)": [-0.32, 0.52], "surface O (which had bonds to 3 Cu)": [-1.08, -1.18], "adsorbate Co (which had bonds to 5 C and 1 Co)": [0.66, 0.58], "adsorbate O (which had bonds to 1 C)": [-1.19, -1.17]}}, "dipole_of_the_free_adsorbate_debye": 2.81, "shift_of_the_vacuum_level_on_adsorption_eV": -0.17, "other_relaxed_structures": [{"binding": "2 of its O are each bonded to 1 Cu of the surface.", "closest_bonds": ["adsorbate O (which had bonds to 1 C) to surface Cu (which had bonds to 1 O), 1.98 Å", "adsorbate O (which had bonds to 1 C) to surface Cu (which had bonds to 1 O), 1.99 Å"], "energy_from_the_same_zero_eV": -1.46}, {"binding": "1 of its Co is bonded to 1 Cu of the surface; 1 of its C is bonded to 1 Cu of the surface; 2 of its O are each bonded to 1 Cu of the surface; 1 of its C is bonded to 1 Cu and 1 O of the surface. Within the slab 1 Cu–O bond opened.", "closest_bonds": ["adsorbate Co (which had bonds to 5 C and 1 Co) to surface Cu (which had bonds to 2 O), 2.36 Å", "adsorbate C (which had bonds to 1 Co and 1 O) to surface Cu (which had bonds to 2 O), 1.95 Å"], "energy_from_the_same_zero_eV": -1.44}, {"binding": "1 of its C is bonded to 1 Cu of the surface; 1 of its O is bonded to 1 Cu of the surface.", "closest_bonds": ["adsorbate C (which had bonds to 1 Co and 1 O) to surface Cu (which had bonds to 1 O), 1.96 Å", "adsorbate O (which had bonds to 1 C) to surface Cu (which had bonds to 1 O), 2.01 Å"], "energy_from_the_same_zero_eV": -1.4}, {"binding": "3 of its C are each bonded to 1 Cu of the surface; 2 of its Co are each bonded to 1 Cu of the surface; 1 of its O is bonded to 1 Cu of the surface.", "closest_bonds": ["adsorbate C (which had bonds to 1 Co and 1 O) to surface Cu (which had bonds to 1 O), 1.94 Å", "adsorbate Co (which had bonds to 5 C and 1 Co) to surface Cu (which had bonds to 2 O), 2.47 Å"], "energy_from_the_same_zero_eV": -1.38}], "structure": {"about": "In Å, from the slab's nearest atom, with z along the outward normal.", "cell_ang": [[11.965, 0.0, 0.0], [-5.982, 10.362, 0.0], [0.0, 0.0, 33.0]], "adsorbate": ["C -1.06 -3.69 1.48", "C -0.16 -2.89 2.43", "C -1.06 -2.28 3.53", "C 0.81 -3.85 3.12", "C 0.55 -1.80 1.61", "C -0.17 -0.66 1.17", "Co 2.29 -2.08 0.67", "C 3.39 -2.81 1.81", "O 4.17 -3.31 2.48", "C 3.50 -0.91 0.02", "O 4.51 -0.25 0.21", "C 2.02 -3.64 -0.13", "O 2.13 -4.83 -0.18", "Co 1.52 -0.26 2.37", "C 0.41 0.59 3.40", "O -0.32 1.17 4.06", "C 2.58 -0.84 3.69", "O 3.21 -1.12 4.60", "C 2.22 1.22 1.65", "O 2.64 2.21 1.26", "H -1.59 -4.47 2.03", "H -0.48 -4.18 0.69", "H -1.81 -3.05 1.00", "H -1.80 -1.59 3.13", "H -1.60 -3.09 4.02", "H -0.46 -1.77 4.28", "H 1.38 -4.44 2.40", "H 1.50 -3.32 3.77", "H 0.24 -4.56 3.73", "H -1.13 -0.44 1.63"], "nearest_atoms_of_the_slab": ["O 0.00 0.00 0.00", "Cu 5.14 -0.18 -1.56", "Cu 1.88 -0.30 -0.96", "Cu 2.01 -6.27 -1.57", "Cu 0.90 -2.59 -1.44", "Cu 3.44 -2.23 -1.57", "O -0.50 -3.87 -1.84", "Cu -2.18 -3.12 -1.63", "Cu -0.54 -5.73 -1.64", "Cu -0.62 -0.44 -1.64", "O -3.77 -2.50 -1.01", "O 2.41 -5.39 -3.25", "Cu 4.93 -5.39 -1.47", "Cu 3.81 2.23 -1.67", "O 2.13 1.44 -1.83", "O 4.82 -3.58 -1.86", "O 5.34 2.94 -1.01", "Cu 0.60 2.49 -1.59", "Cu 6.77 2.00 -1.53", "O 5.37 -0.38 -3.37", "Cu 2.34 -3.66 -3.84", "O 5.06 -7.11 -0.95", "Cu 6.56 -3.05 -1.53"]}}, "orbital_levels_from_the_vacuum_eV": {"about": "A thin slab's edges differ from a thick crystal's, and may be those of either face. An empty level within 1.2 eV of the vacuum is left out.", "r²SCAN+rVV10": {"clean_slab_over_the_whole_zone": {"highest_filled": -5.16, "lowest_empty": -4.29}, "free_adsorbate": {"highest_filled": -6.08, "lowest_empty": -3.33}, "with_the_adsorbate_on_the_mesh": {"highest_filled": -5.01, "lowest_empty": -4.26, "shares_of_those_on_the_adsorbate": [0.01, 0.51]}}, "HSE06": {"clean_slab_over_the_whole_zone": {"highest_filled": -5.8, "lowest_empty": -3.76}, "free_adsorbate": {"highest_filled": -6.54, "lowest_empty": -2.63}, "with_the_adsorbate_on_the_mesh": {"highest_filled": -5.42, "lowest_empty": -3.84, "shares_of_those_on_the_adsorbate": [0.01, 0.6]}}}, "notes_on_the_results": {"doubts": ["It counts as whole, but has 1 Co–C bond stretched by over 18%, and so has gone part of the way to a reaction."]}, "runs_below": "They are those on the slab with its adsorbate, and any that ran out of memory. The references' had like inputs, and are left out with their warnings. The first steps were stopped after six on purpose, which the DFT code can call a failure.", "run_times": ["relaxations with a learned potential, and not DFT (126 atoms): 47 s on one shared H100.", "search for poses with the learned potential PET-MAD-S 1.6.0 and D3, 2 runs (126 atoms): 1,610 to 2,135 s each on 16 vCPUs (AMD EPYC).", "r²SCAN+rVV10 first steps from several poses in the DFT code, 4 runs (126 atoms): 449 to 1,837 s each on 8 vCPUs (AMD EPYC, Intel Xeon).", "r²SCAN+rVV10 relaxation, 6 runs (126 atoms): 292 to 656 s each on 8 vCPUs (AMD EPYC).", "run in the DFT code that needed more memory, 7 runs: 266 to 2,391 s each on 8 vCPUs (AMD EPYC, Intel Xeon).", "r²SCAN+rVV10 single point, 5 runs (126 atoms): 351 to 2,359 s each on 16 vCPUs (AMD EPYC, Intel Xeon).", "rev-vdW-DF2 and RPBE single points (126 atoms): 158 s on 8 vCPUs (Intel Xeon).", "HSE06 single point (126 atoms): 3,917 s on 8 vCPUs (Intel Xeon).", "ωB97M-V single point (126 atoms): 7,177 s on 16 vCPUs (Intel Xeon)."]}